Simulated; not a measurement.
{"formula": "BaAuF6", "space_group": "C2/m", "property": "Bader charges", "method": {"name": "r²SCAN, with Bader's analysis of the density", "program": "our DFT code", "known_error": "In our tests on over 100 crystals, our DFT code's and VASP's mean charges of an element differed by 0.01 e in the median, and by about 0.3 e at most, in perchlorates, where our DFT code's match a calculation with all the electrons."}, "notes": ["Sites are numbered by element in the order of the structure's list, and are given only where an element's atoms differ by 0.05 e or more.", "A Bader charge is not an oxidation state: in a salt it's usually smaller, and in an alloy it also counts how the atoms share the space.", "Our own script averages the atoms' charges, and gives any maximum of the density on a bond between two like atoms of a non-metal or metalloid to those atoms.", "The values leave out spin–orbit coupling.", "The remaining notes are on the crystal's structure and ground state.", "r²SCAN can choose the wrong magnetic order, or give one to a crystal that really has none."], "caution": "The crystal's structure or ground state is in some doubt; see the notes after the results.", "structure": {"cell": {"a": 8.297, "b": 5.627, "c": 6.051, "beta": 103.25}, "sites": [["Ba", "2a", 0, 0, 0], ["Au", "2d", 0, 0.5, 0.5], ["F", "4i", 0.3349, 0, 0.1541], ["F", "8j", 0.1068, 0.2563, 0.3619]], "relaxed_in": "r²SCAN", "starting_structure": "a calculated one from the Alexandria database"}, "values": {"mean_charges_e": {"Ba": 1.79, "Au": 1.9, "F": -0.61}, "charges_of_unlike_sites_e": {"F1": -0.67, "F2": -0.59}, "mean_basin_volumes_Å3": {"Ba": 26.1, "Au": 13.7, "F": 15.6}}, "ground_state": {"method": "r²SCAN", "program": "our DFT code", "energy_above_hull_meV_per_atom": 113, "magnetic_order": "antiferromagnetic", "kind_of_order_is_decided_in_this_method": false}, "notes_on_the_results": {"notes": ["The basins leave out 3% of the cell, where the density is under 0.001 electrons per bohr³.", "The remaining notes are on the crystal's structure and ground state.", "The crystal's relaxation moved far from the starting structure.", "Another structure of this formula, one from OQMD in space group P-1, lies 90 meV per atom below the crystal.", "The magnetic order is undecided, since the lowest states are too close to rank with confidence.", "The gap depends on the order: in r²SCAN and on the same k-points, another state, with a net moment of 1.0 μB per formula unit, has a gap that is 0.16 eV narrower.", "Without a U, the gap in r²SCAN of a compound with moments on an open d shell can be several times too narrow."]}, "run_times": {"this_property": ["Our DFT code, r²SCAN single point with Bader charges (16 atoms, 144 k-points, spin-polarised): 33 s on 16 vCPUs (AMD EPYC)."]}}